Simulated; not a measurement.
{"formula": "TlSmMo2O8", "space_group": "P4/nnc", "property": "electronic permittivity and Born charges", "method": {"name": "HSE06 perturbation theory, with the ions held, on the structure from r²SCAN", "program": "our DFT code", "known_error": "In our tests of HSE06 on 19 crystals without moments, the electronic permittivity was typically 2% from the measured one, and at worst 35% too low, but no tested crystal had 4f in the core."}, "notes": ["The indices and the reflectance, at normal incidence, hold well below the gap and above the vibrations, and the polarisability is by Clausius and Mossotti's relation. A single permittivity is a mean over directions, and the single index and the reflectance follow from the mean electronic permittivity. The principal indices are listed lowest first, and the birefringence is their spread.", "Tensors have x along a and y in the plane of a and b, and a Born tensor is that of the atom at its site's listed position, with a row for each direction of the field.", "The structure's stability wasn't tested in HSE06.", "The values leave out spin–orbit coupling.", "The remaining notes are on the crystal's structure and ground state.", "Sm is calculated as trivalent, with its 4f electrons held in the core, so their moment and levels are left out. Its PAW file is pslibrary's, regenerated with an added f projector that was set by agreement with VASP.", "Sm's empty 4f level may really lie below the conduction band, and narrow the gap.", "The gap in r²SCAN is usually too narrow, unless a real 4f level lies inside it.", "The ground state's values with spin–orbit coupling are our DFT code's without it, plus the changes that VASP finds in r²SCAN, since our DFT code can't add it with our PAW files that hold 4f electrons in the core."], "caution": "Some of these results are doubtful; see the notes after them.", "values": {"electronic_permittivity": 3.84, "refractive_index": 1.96, "principal_refractive_indices": [1.953, 1.953, 1.969], "birefringence": 0.016, "reflectance_below_the_gap": 0.105, "electronic_polarisability_Å3_per_formula_unit": 21.6, "electronic_permittivity_tensor": [[3.82, 0, 0], [0, 3.82, 0], [0, 0, 3.88]], "born_charges_e": [{"site": "Tl", "mean": 1.8, "tensor": [[1.96, 0, 0], [0, 1.96, 0], [0, 0, 1.49]]}, {"site": "Sm", "mean": 4.95, "tensor": [[4.88, 0, 0], [0, 4.88, 0], [0, 0, 5.07]]}, {"site": "Mo", "mean": 4.59, "tensor": [[4.51, -0.03, 0], [0.03, 4.51, 0], [0, 0, 4.74]]}, {"site": "O", "mean": -1.99, "tensor": [[-2.44, -0.42, 1.21], [-0.57, -1.53, 0.7], [1.31, 0.67, -2.01]]}]}, "structure": {"origin_choice": 2, "cell": {"a": 6.256, "c": 9.491}, "sites": [["Tl", "2a", 0.25, 0.25, 0.25], ["Sm", "2b", 0.25, 0.25, 0.75], ["Mo", "4d", 0.25, 0.75, 0], ["O", "16k", 0.0541, 0.636, 0.1116]], "relaxed_in": "r²SCAN", "starting_structure": "a calculated one from the Materials Project"}, "ground_state": {"method": "r²SCAN", "program": "our DFT code", "energy_above_hull_meV_per_atom": 0, "magnetic_order_without_4f_moments": "none"}, "notes_on_the_results": {"notes": ["The field's k-mesh was a little too coarse. So HSE06's response is corrected by two thirds of the change that r²SCAN shows from that mesh to a converged one, since HSE06's electronic permittivity changed by about that share in our tests. Uncorrected, the mean electronic permittivity is 3.80."]}, "run_times": {"this_property": ["Our DFT code, HSE06 single point (24 atoms, 8 k-points): 49 s on 16 vCPUs (Intel Xeon).", "Our DFT code, HSE06 DFPT permittivity and Born charges with their ground state (24 atoms, 8 k-points): 4.3 min on 16 vCPUs (AMD EPYC).", "Our DFT code, r²SCAN DFPT permittivity and Born charges with their ground state (24 atoms, 8 k-points): 2.4 min on 4 vCPUs (Intel Xeon).", "Our DFT code, r²SCAN DFPT permittivity and Born charges with their ground state (24 atoms, 36 k-points): 57 s on 16 vCPUs (AMD EPYC).", "Together these used 1.8 vCPU-hours."]}}